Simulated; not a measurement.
{"formula": "CsCeMnTe3", "space_group": "Cmcm", "property": "altermagnetism and spin splitting", "method": {"name": "r²SCAN+rVV10", "program": "dft", "known_error": "Its classing of a given order agreed with a second analysis for all 137 antiferromagnets in our tests, so it is as sure as the calculated order and structure."}, "notes": ["These values belong to the calculated collinear order, which may well not be the real one, and another order would have others.", "The values leave out spin–orbit coupling.", "The remaining notes are on the crystal's structure and ground state.", "r²SCAN leaves the 4f electron of trivalent Ce at the Fermi level, which can make an insulator a metal. A partly filled 4f shell has several states in r²SCAN, and a calculation can end in one that is up to 0.1 eV per atom above the lowest.", "r²SCAN+rVV10 can choose the wrong magnetic order, or give one to a crystal that really has none."], "caution": "The crystal's structure or ground state is in some doubt; see the notes after the results.", "values": {"is_altermagnet": false, "largest_spin_moment_within_a_sphere_μB": 4.3, "best_other_order_less_best_altermagnet_meV_per_magnetic_atom": -8.9}, "structure": {"cell": {"a": 4.575, "b": 16.545, "c": 12.127}, "sites": [["Cs", "4c", 0, 0.258, 0.25], ["Ce", "4a", 0, 0, 0], ["Mn", "4c", 0, 0.5401, 0.25], ["Te", "4c", 0, 0.943, 0.25], ["Te", "8f", 0, 0.3727, 0.5614]], "relaxed_in": "r²SCAN+rVV10", "starting_structure": "a calculated one from the Open Quantum Materials Database"}, "ground_state": {"method": "r²SCAN+rVV10", "program": "dft", "energy_above_hull_meV_per_atom": 0, "magnetic_order": "antiferromagnetic"}, "notes_on_the_results": {"notes": ["In the calculated order, Mn spins are opposed in all of the Mn–Mn pairs at 4.57 Å and in none at 6.21 Å. In the calculated order, Ce spins are opposed in all of the Ce–Ce pairs at 4.57 Å and in all at 6.06 Å. The real crystal's pattern can be another.", "It isn't an altermagnet, since a translation takes one spin's atoms to the other's, which makes the two spins' bands the same at every k-point. Of the orders that were searched, the best altermagnet lies 8.9 meV per Ce or Mn atom higher. That compares the best order of each sort on the structure and k-points of the search's rougher runs, and so leaves out what each gains by relaxing.", "The remaining notes are on the crystal's structure and ground state.", "Beside the open 4f shell of trivalent Ce, the gap in r²SCAN+rVV10 usually opens at the 4f levels, and one of this size was typically a third of HSE06's in our tests."]}}